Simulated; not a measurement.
{"material": "amorphous SiO₂/largely crystalline HfO₂ with an oxide layer of 50% Al and 50% Mg, at 3.6×10¹⁴ cations/cm²", "family": "thinner and thicker dipole layers between amorphous silica and largely crystalline hafnia", "design": {"dopant": "Mg", "codopant": "Al", "share": 50, "cations": 4}, "added_cations_1e14_per_cm2": {"Al": 1.81, "Mg": 1.81}, "method": "Learned potentials made this structure. NEP89 quenched the two films, and PET-MAD relaxed them, and then, with every mass set to 25 u, melted the middle of the stack at 5000 K, held it at 3200 K for 4.5 ps, cooled it to 1400 K in 9 ps and then to 100 K, and relaxed it. r²SCAN at 500 eV (PAW, Γ point, dipole correction) then relaxed it for up to 12 steps, towards 0.12 eV/Å. Atoms tagged 0 stayed where the potentials put them, and those tagged 2 moved as one body. The undoped stacks' and crystalline oxides' values were calculated beforehand in the DFT code, with the same PAW files. A threshold shift is the vacuum step of a blank, which is the same stack with a layer of HfO₂, less this stack's. The blank's layer has as many cations as this one. What HSE06 adds to the blank is taken from a blank with eight. No cell was tested for whether bonds still join the silica to the hafnia.", "check_against_measurements": "At this dose the method failed its check. With La, Al and Y, mean shifts from the blank were 0.165 V off, where predicting no shift gives 0.166, though the three came out in the measured order. From the stack with no layer, which wasn't the check's zero, they were 0.05 V off. The measured values were interpolated or scaled from other doses, and the other elements and quantities are unchecked at this one. Measured with Al alone, in other stacks: +40 mV for each 10¹⁴/cm² (Suarez-Segovia et al., IEEE Electron Device Letters), and +0.12 V for 0.56 nm of its oxide (Zheng et al., IEEE Transactions on Electron Devices, 2022). Measured with Mg alone, in other stacks: −0.2 V (Ritzenthaler et al., ICICDT 2015) and −0.5 V (Sato et al., VLSI Symposium 2008), both at unknown doses.", "limits": "There is no silicon channel, gate metal or fixed charge, and the layer was put at the interface by hand. The potentials have no explicit long-range electrostatics. PET-MAD's energies favour large dipoles more than r²SCAN's do, so it probably exaggerates differences between layers. The slab's free faces can set its gap. The melt's height is fixed by an assumed volume for each oxide, which the added thickness mostly repeats.", "note": "This is one small glass. Its step scatters from glass to glass by 0.6 to 1.2 V, depending on the layer, so only the mean of many is a prediction. A state's shares are as the DFT code divides it among the atoms, and another division would give other shares.", "zero_of_the_shifts": "The blank only adds HfO₂ to HfO₂, which should shift nothing, yet its vacuum step lies 0.21 ± 0.05 V from that of the stack with no layer, for an unknown cause. So the zero of these shifts is unsure by about that much, and those from the blank were mostly more negative than the measured ones. This layer's mean shift is negative from the blank and positive from the stack with no layer, so the calculation doesn't show which way it moves a threshold.", "threshold_shift_of_all_cells_V": {"mean": -0.054, "standard_error": 0.075, "cells": 126, "mean_from_the_stack_with_no_layer": 0.156}, "r2SCAN": {"vacuum_step_hafnia_less_silica_eV": -1.128, "slab_gap_eV": 4.135, "highest_filled_state_shares": {"O": 0.95, "Si": 0.0, "Hf": 0.04, "Mg": 0.0, "Al": 0.0}, "lowest_empty_state_shares": {"O": 0.4, "Si": 0.0, "Hf": 0.6, "Mg": 0.0, "Al": 0.0}, "threshold_shift_V": -0.724, "largest_force_left_eV_per_angstrom": 0.112, "dopants": {"Al": {"effective_coordination_number": 3.91, "oxygen_bond_angstrom": 1.761, "share_of_its_oxygens_on_Si": 0.62, "share_of_its_oxygens_on_Hf": 0.62}, "Mg": {"effective_coordination_number": 3.73, "oxygen_bond_angstrom": 1.95, "share_of_its_oxygens_on_Si": 0.57, "share_of_its_oxygens_on_Hf": 0.57}}, "Si_O_Si_bridges": 42, "oxygens_on_one_Si": 12, "O_O_bonds": 0}, "structure_from_the_learned_potentials": {"cell_angstrom": [10.5, 10.5, 27.0], "elements": "O O O O Si O Si O O O O O Si O O Si Si Si O Si Si O O O Si O Si O O Si O O O Si O O O O O Si Si O O Si O O O O O Si Si O O O O O O Si Si O Si O O O Si Si O O Si O O Si O O Hf Hf O O O O O O O O O Hf Hf O Hf O Hf Hf Hf Hf O O Hf O Hf O O O O O O O O Hf Hf O Hf Hf Hf O O O Hf O O O O O O Hf O Hf O O O O O O Hf Hf O O O Hf O O O O Hf Hf Mg O Mg Al O O Al O O", "tags": "101100001101111010111001000011101101111100010001011101000000111001010010112112121122211212111222212212111212222211222221211211111212212111122212111111111", "positions_angstrom": [[2.626, 7.756, 13.253], [8.443, 6.073, 7.619], [6.134, 4.593, 11.836], [5.177, 9.734, 11.644], [9.724, 2.888, 8.101], [2.887, 0.908, 7.805], [4.263, 3.494, 6.773], [10.034, 6.24, 5.609], [0.594, 8.756, 10.062], [2.231, 1.052, 12.792], [4.219, 4.968, 6.106], [9.603, 6.577, 9.939], [3.453, 1.827, 9.076], [5.246, 6.476, 10.107], [9.41, 8.175, 11.982], [7.697, 0.242, 5.63], [1.725, 2.268, 11.775], [8.454, 5.959, 5.986], [6.751, 9.914, 9.595], [2.606, 6.866, 11.93], [5.283, 5.958, 11.672], [3.634, 6.554, 7.968], [2.22, 6.694, 5.803], [2.871, 7.443, 10.444], [1.938, 1.7, 6.719], [7.77, 4.581, 5.396], [6.352, 8.117, 5.89], [4.83, 7.526, 5.746], [7.694, 4.764, 9.821], [5.21, 9.993, 10.063], [7.932, 2.638, 11.422], [3.028, 2.708, 6.017], [8.912, 8.839, 8.75], [8.895, 5.477, 9.03], [8.655, 2.882, 6.913], [9.291, 1.866, 9.288], [4.753, 9.097, 14.253], [3.706, 5.668, 12.077], [2.43, 2.193, 10.315], [9.155, 1.729, 10.887], [7.491, 9.409, 8.273], [9.236, 10.458, 5.187], [0.541, 7.594, 7.704], [8.942, 9.631, 12.453], [6.641, 9.567, 5.158], [3.904, 3.24, 8.365], [10.012, 4.357, 8.735], [4.443, 8.883, 9.14], [6.643, 8.289, 7.473], [4.07, 7.318, 9.352], [7.672, 4.269, 11.395], [5.053, 8.898, 18.267], [7.672, 0.173, 7.264], [9.979, 10.178, 13.584], [0.144, 10.117, 7.472], [0.609, 8.67, 5.303], [5.844, 3.1, 6.602], [0.024, 8.908, 8.552], [0.727, 7.261, 6.104], [7.322, 1.73, 5.078], [10.412, 7.517, 10.915], [3.34, 5.592, 15.024], [0.966, 6.514, 11.715], [1.306, 0.767, 5.546], [0.179, 10.134, 5.841], [9.436, 7.778, 17.41], [0.671, 2.4, 7.519], [8.817, 4.936, 12.243], [3.73, 6.478, 6.37], [7.495, 7.1, 5.344], [4.647, 0.971, 9.722], [7.357, 3.101, 5.984], [0.541, 5.246, 14.502], [1.599, 1.468, 17.518], [7.332, 7.124, 21.494], [2.807, 3.18, 17.9], [3.576, 3.234, 16.016], [8.48, 1.875, 21.922], [8.655, 1.522, 15.038], [8.806, 3.626, 20.109], [4.018, 4.907, 18.062], [9.686, 6.222, 17.756], [3.23, 5.371, 21.919], [0.832, 3.622, 19.916], [0.793, 8.874, 21.874], [1.452, 9.936, 17.11], [6.834, 2.27, 15.227], [8.481, 8.873, 21.922], [3.876, 0.353, 14.466], [6.081, 3.627, 19.909], [3.453, 7.616, 15.114], [4.909, 4.921, 16.224], [10.265, 2.199, 16.556], [7.332, 3.625, 21.495], [3.236, 8.878, 21.918], [6.04, 8.876, 21.863], [4.672, 8.877, 20.388], [4.329, 1.876, 18.362], [9.924, 8.875, 20.4], [3.235, 1.875, 21.918], [6.289, 4.116, 15.086], [3.551, 3.625, 20.101], [5.19, 6.99, 16.138], [1.952, 10.216, 15.018], [10.233, 0.122, 16.312], [3.556, 7.125, 20.109], [6.846, 10.392, 16.196], [4.671, 1.877, 20.388], [7.335, 0.124, 21.495], [0.791, 1.876, 21.876], [9.923, 1.876, 20.401], [2.085, 3.623, 21.499], [5.503, 0.302, 17.667], [0.828, 2.234, 14.725], [8.804, 7.128, 20.104], [6.035, 5.376, 21.866], [2.085, 7.125, 21.499], [6.082, 7.123, 19.907], [0.834, 7.128, 19.915], [4.003, 0.174, 16.407], [3.555, 0.128, 20.102], [5.396, 1.515, 14.133], [1.809, 3.67, 12.616], [2.09, 0.124, 21.5], [1.124, 3.91, 16.742], [6.261, 7.301, 17.843], [2.358, 8.204, 16.584], [8.848, 3.783, 16.446], [6.582, 2.237, 17.253], [0.787, 5.379, 21.867], [10.446, 8.825, 18.161], [8.478, 5.378, 21.918], [4.669, 5.374, 20.39], [1.994, 3.975, 14.758], [6.039, 1.878, 21.862], [6.675, 5.301, 17.681], [9.302, 2.101, 18.326], [7.761, 3.566, 18.092], [9.393, 8.1, 15.801], [8.808, 0.125, 20.109], [0.834, 0.124, 19.919], [6.083, 0.124, 19.909], [8.581, 9.933, 15.35], [9.919, 5.378, 20.394], [0.12, 4.923, 12.654], [8.815, 0.19, 11.27], [10.147, 5.258, 16.196], [0.906, 0.645, 13.982], [7.907, 8.281, 17.79], [0.097, 2.064, 11.592], [5.904, 8.808, 12.914], [7.584, 9.432, 13.385], [5.872, 7.117, 12.619]]}, "structure_after_r2SCAN": {"cell_angstrom": [10.5, 10.5, 27.0], "elements": "O O O O Si O Si O O O O O Si O O Si Si Si O Si Si O O O Si O Si O O Si O O O Si O O O O O Si Si O O Si O O O O O Si Si O O O O O O Si Si O Si O O O Si Si O O Si O O Si O O Hf Hf O O O O O O O O O Hf Hf O Hf O Hf Hf Hf Hf O O Hf O Hf O O O O O O O O Hf Hf O Hf Hf Hf O O O Hf O O O O O O Hf O Hf O O O O O O Hf Hf O O O Hf O O O O Hf Hf Mg O Mg Al O O Al O O", "tags": "101100001101111010111001000011101101111100010001011101000000111001010010112112121122211212111222212212111212222211222221211211111212212111122212111111111", "positions_angstrom": [[2.542, 7.786, 13.178], [8.443, 6.073, 7.619], [6.058, 4.565, 11.768], [5.116, 9.69, 11.606], [9.724, 2.888, 8.101], [2.887, 0.908, 7.805], [4.263, 3.494, 6.773], [10.034, 6.24, 5.609], [0.569, 8.747, 10.067], [2.126, 1.037, 12.738], [4.219, 4.968, 6.106], [9.525, 6.574, 9.942], [3.436, 1.833, 9.074], [5.224, 6.503, 10.104], [9.367, 8.165, 11.97], [7.697, 0.242, 5.63], [1.653, 2.265, 11.728], [8.454, 5.959, 5.986], [6.724, 9.917, 9.58], [2.552, 6.862, 11.88], [5.232, 5.949, 11.656], [3.634, 6.554, 7.968], [2.22, 6.694, 5.803], [2.835, 7.444, 10.403], [1.938, 1.7, 6.719], [7.77, 4.581, 5.396], [6.352, 8.117, 5.89], [4.83, 7.526, 5.746], [7.648, 4.71, 9.755], [5.178, 9.992, 10.04], [7.848, 2.595, 11.364], [3.028, 2.708, 6.017], [8.909, 8.842, 8.747], [8.866, 5.455, 9.024], [8.655, 2.882, 6.913], [9.253, 1.852, 9.251], [4.643, 9.09, 14.21], [3.65, 5.667, 12.043], [2.379, 2.195, 10.278], [9.088, 1.706, 10.842], [7.491, 9.409, 8.273], [9.236, 10.458, 5.187], [0.541, 7.594, 7.704], [8.864, 9.617, 12.415], [6.641, 9.567, 5.158], [3.904, 3.24, 8.365], [10.012, 4.357, 8.735], [4.415, 8.894, 9.103], [6.643, 8.289, 7.473], [4.053, 7.332, 9.338], [7.588, 4.225, 11.329], [4.895, 8.931, 18.168], [7.672, 0.173, 7.264], [9.866, 10.2, 13.55], [0.144, 10.117, 7.472], [0.609, 8.67, 5.303], [5.844, 3.1, 6.602], [0.024, 8.908, 8.552], [0.727, 7.261, 6.104], [7.322, 1.73, 5.078], [10.363, 7.509, 10.9], [3.181, 5.63, 14.972], [0.921, 6.487, 11.657], [1.306, 0.767, 5.546], [0.179, 10.134, 5.841], [9.274, 7.793, 17.303], [0.671, 2.4, 7.519], [8.726, 4.9, 12.177], [3.73, 6.478, 6.37], [7.495, 7.1, 5.344], [4.623, 0.982, 9.734], [7.357, 3.101, 5.984], [0.41, 5.252, 14.41], [1.446, 1.495, 17.437], [7.122, 7.144, 21.392], [2.642, 3.21, 17.818], [3.428, 3.27, 15.949], [8.27, 1.894, 21.819], [8.511, 1.552, 14.956], [8.596, 3.645, 20.006], [3.864, 4.948, 17.995], [9.492, 6.235, 17.666], [3.02, 5.39, 21.817], [0.622, 3.641, 19.814], [0.583, 8.893, 21.772], [1.293, 9.962, 17.047], [6.677, 2.275, 15.131], [8.271, 8.892, 21.82], [3.747, 0.348, 14.358], [5.871, 3.646, 19.807], [3.295, 7.647, 15.076], [4.764, 4.947, 16.156], [10.111, 2.235, 16.468], [7.122, 3.644, 21.393], [3.026, 8.897, 21.816], [5.83, 8.895, 21.761], [4.462, 8.896, 20.286], [4.151, 1.894, 18.266], [9.714, 8.894, 20.297], [3.025, 1.894, 21.815], [6.121, 4.121, 15.004], [3.341, 3.644, 19.998], [5.026, 7.02, 16.062], [1.829, 10.21, 14.958], [10.092, 0.154, 16.226], [3.346, 7.145, 20.006], [6.698, 10.468, 16.091], [4.461, 1.896, 20.286], [7.125, 0.143, 21.393], [0.581, 1.896, 21.774], [9.713, 1.895, 20.298], [1.875, 3.643, 21.396], [5.35, 0.34, 17.574], [0.702, 2.246, 14.651], [8.594, 7.147, 20.001], [5.825, 5.395, 21.764], [1.875, 7.144, 21.397], [5.872, 7.143, 19.805], [0.624, 7.147, 19.812], [3.875, 0.22, 16.297], [3.345, 0.147, 19.999], [5.252, 1.519, 14.02], [1.744, 3.666, 12.558], [1.88, 0.144, 21.398], [0.963, 3.94, 16.657], [6.092, 7.333, 17.756], [2.227, 8.239, 16.566], [8.687, 3.812, 16.353], [6.405, 2.28, 17.162], [0.577, 5.398, 21.765], [10.261, 8.843, 18.07], [8.268, 5.397, 21.816], [4.459, 5.394, 20.288], [1.866, 4.003, 14.696], [5.829, 1.897, 21.76], [6.509, 5.334, 17.58], [9.119, 2.117, 18.22], [7.592, 3.602, 17.987], [9.283, 8.119, 15.698], [8.598, 0.144, 20.007], [0.624, 0.143, 19.817], [5.873, 0.143, 19.807], [8.442, 9.96, 15.289], [9.709, 5.397, 20.292], [0.03, 4.892, 12.567], [8.774, 0.162, 11.216], [9.978, 5.291, 16.084], [0.793, 0.655, 13.938], [7.739, 8.313, 17.648], [0.024, 2.079, 11.536], [5.811, 8.779, 12.9], [7.491, 9.42, 13.319], [5.826, 7.086, 12.62]]}, "run_times": ["melt and quench of 2 cells with the learned potential PET-MAD, 64 runs (153 atoms): 1,910 to 5,342 s each on 4 vCPUs (AMD EPYC, Intel Xeon).", "r²SCAN relaxation, 128 runs (153 atoms): 105 to 599 s each on 16 vCPUs (AMD EPYC, Intel Xeon).", "HSE06 single point, 3 runs (153 atoms): 315 to 392 s each on 16 vCPUs (AMD EPYC)."]}